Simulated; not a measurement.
{"formula": "GdNi4B", "space_group": "P6/mmm", "property": "surface energy and work function", "of": {"face": "(1 0 -1 0)", "terminations": ["Gd2Ni2, with NiB at 1.43 Å beneath it as cut", "NiB, with 4 Ni at 0.72 Å beneath it as cut"]}, "method": {"name": "r²SCAN on a slab", "program": "dft", "known_error": "In our r²SCAN tests on four faces of Fe and Ni, work functions were 0.25 to 1.0 eV too low, and Fe's mean surface energy matched measurement; other magnets' are untested."}, "notes": ["The slab was started in the crystal's magnetic order, and no other was tried at the face.", "The surface stress is rough: in our test on one face of a metal, it went from 0.8 to 1.9 N/m with the mesh and the thickness.", "The moments are sizes, for each element's outermost atoms, however deep those lie. Each is within a sphere whose radius is about 0.4 of its atom's shortest bond, so a change in that bond at the face changes the value by that alone.", "The cut breaks 32.1 Gd–Ni (2.87 to 3.20 Å), 20.5 Ni–Ni (2.47 to 2.87 Å), 8.8 Gd–B (2.87 Å) and 5.8 Ni–B (2.03 Å) bonds per nm², for the two new faces together.", "The slab's two sides differ, so its energy and stress are their means, and any pair of numbers is in the order of the terminations.", "The slab is bare and stoichiometric. A learned potential (PET-OMat, with Tb for Gd) chose its cut and starting positions, from which r²SCAN relaxed it, with its middle held. A reconstruction may have been missed, and no other thickness was tried.", "The remaining notes are on the crystal's structure and ground state.", "r²SCAN can choose the wrong magnetic order in a metal."], "values": {"mean_surface_energy_J_per_m2": 2.1, "work_function_eV": [3.71, 5.08], "mean_tensile_surface_stress_averaged_over_directions_N_per_m": 1.7, "outer_atoms_move_out_from_slab_middle_A": [{"Gd": {"least": -0.24, "greatest": 0.12}, "Ni": -0.05}, {"Ni": -0.32, "B": -0.13}], "moment_within_spheres_of_topmost_atoms_μB": [{"Gd": 7.12}, {"Gd": 7.0}], "their_moment_within_spheres_in_the_crystal_μB": [{"Gd": 7.04}, {"Gd": 7.04}]}, "structure": {"cell": {"a": 4.966, "c": 6.889}, "sites": [["Gd", "1a", 0, 0, 0], ["Gd", "1b", 0, 0, 0.5], ["Ni", "2c", "1/3", "2/3", 0], ["Ni", "6i", 0.5, 0, 0.2922], ["B", "2d", "1/3", "2/3", 0.5]], "relaxed_in": "r²SCAN", "starting_structure": "a calculated one from the Materials Project", "slab": {"atoms": 36, "thickness_A": 12.9, "surface_cell": {"a": 4.97, "b": 6.89, "gamma": 90.0}}}, "ground_state": {"method": "r²SCAN", "program": "dft", "energy_above_hull_meV_per_atom": 0, "magnetic_order": "ferromagnetic"}, "run_times": {"this_property": ["The learned potential PET-OMat, first guess at the structure, which DFT may not use (12 atoms): 9 s on 4 vCPUs (Intel Xeon).", "The learned potential PET-OMat, screening and relaxations of candidate slabs, 3 runs (at most 96 atoms): from 66 s (1 face) to 2.9 min (12 faces) on 16 vCPUs, summing to 5.3 min.", "r²SCAN relaxation in a fixed cell, 4 runs (spin-polarised, cell with vacuum, 5 steps): from 31 s (24 atoms, 64 k-points) to 9.0 min (72 atoms, 20 k-points) on 16 vCPUs, summing to 17 min.", "r²SCAN single point, 8 runs (spin-polarised): from 15 s (12 atoms, 1,210 k-points) to 9.5 min (72 atoms, 42 k-points, cell with vacuum) on 16 vCPUs, summing to 26 min.", "Together these used 13 vCPU-hours.", "These runs were for 4 cuts of its faces together."]}}